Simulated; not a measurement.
{"formula": "Ba3ZrF10", "space_group": "Cmcm", "property": "Bader charges", "method": {"name": "r²SCAN, with Bader's analysis of the density", "program": "our DFT code", "known_error": "In our tests on over 100 crystals, our DFT code's and VASP's mean charges of an element differed by 0.01 e in the median, and by about 0.3 e at most, in perchlorates, where our DFT code's match a calculation with all the electrons."}, "notes": ["Sites are numbered by element in the order of the structure's list, and are given only where an element's atoms differ by 0.05 e or more.", "A Bader charge is not an oxidation state: in a salt it's usually smaller, and in an alloy it also counts how the atoms share the space.", "Our own script averages the atoms' charges, and gives any maximum of the density on a bond between two like atoms of a non-metal or metalloid to those atoms.", "The remaining notes are on the crystal's structure and ground state.", "The gap of a halide in r²SCAN is typically 25 to 35% too narrow, by our tests."], "structure": {"cell": {"a": 10.989, "b": 13.303, "c": 6.093}, "sites": [["Ba", "4c", 0, 0.1116, 0.25], ["Ba", "8g", 0.2139, 0.3882, 0.25], ["Zr", "4c", 0, 0.6795, 0.25], ["F", "8e", 0.1386, 0, 0], ["F", "8f", 0, 0.3979, 0.0404], ["F", "8g", 0.1628, 0.5955, 0.25], ["F", "16h", 0.1171, 0.2313, 0.5399]], "relaxed_in": "r²SCAN", "starting_structure": "a calculated one from the Materials Project"}, "values": {"mean_charges_e": {"Ba": 1.74, "Zr": 2.88, "F": -0.81}, "charges_of_unlike_sites_e": {"F1": -0.85, "F2": -0.78, "F3": -0.8, "F4": -0.82}, "mean_basin_volumes_Å3": {"Ba": 23.5, "Zr": 9.3, "F": 14.2}}, "ground_state": {"method": "r²SCAN", "program": "our DFT code", "energy_above_hull_meV_per_atom": 3, "magnetic_order": "none"}, "run_times": {"this_property": ["Our DFT code, r²SCAN single point with Bader charges (28 atoms, 90 k-points): 15 s on 16 vCPUs (AMD EPYC)."]}}